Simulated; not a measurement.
{"formula": "Sr6Ir2In", "space_group": "Immm", "property": "magnetic ground state among collinear orders", "method": {"name": "r²SCAN", "program": "dft", "known_error": "On metals with no moment on V to Ni or in an f shell in our tests, it told rightly whether a magnet has a net moment or is an antiferromagnet in 4 of 7, gave moments to 7 of 18 that have no magnetic order, and made weak magnets' moments several times too large. Its competing phases and elements may have used any of our builds. Put on one zero, their energies agreed within 0.13 meV per atom in nine of ten, but about one magnetic run in fifty ended in another state."}, "notes": ["The moments are spins alone, and a site's is that within a sphere whose radius is about 0.4 of its atom's shortest bond.", "A label such as Sr1 counts that element's sites, in the structure's order.", "The values with spin–orbit coupling rest on a further run, with no atom moved and the spins started along c. All the others leave it out.", "r²SCAN can give a metal moments that are too large, or that the real one lacks, and can choose the wrong order."], "caution": "Some of these results are doubtful; see the notes after them.", "structure": {"cell": {"a": 10.417, "b": 10.357, "c": 11.369}, "sites": [["Sr", "8l", 0, 0.2914, 0.232], ["Sr", "8m", 0.1908, 0, 0.1751], ["Sr", "8n", 0.2903, 0.3166, 0], ["Ir", "4g", 0, 0.1239, 0], ["Ir", "4i", 0, 0, 0.3897], ["In", "2b", 0, 0.5, 0.5], ["In", "2d", 0.5, 0, 0.5]], "relaxed_in": "r²SCAN", "starting_structure": "a calculated one from the Alexandria database"}, "values": {"magnetic_order": "ferromagnetic", "kind_of_order_is_decided_in_this_method": true, "net_moment_μB_per_formula_unit": 2.06, "magnetisation_T": 0.078, "site_moments_μB": {"Sr1": 0.06, "Sr2": 0.04, "Ir1": 0.15, "Ir2": 0.27, "In1": 0.27, "In2": 0.13}, "spin_polarisation_at_fermi_level_percent": -19, "with_spin_orbit": {"sizes_of_spin_moments_μB": {"Ir": 0.2, "In": {"from": 0.14, "to": 0.27}}, "net_spin_moment_μB_per_formula_unit": 2.04}, "without_it_on_the_same_k_points": {"sizes_of_spin_moments_μB": {"Ir": {"from": 0.18, "to": 0.28}, "In": {"from": 0.14, "to": 0.28}}, "net_spin_moment_μB_per_formula_unit": 2.17}, "list_of_orders": [{"order": "parallel spins", "energy_meV_per_magnetic_atom": 0}, {"order": "another order (0.2 μB on only half of the Ir and no moment on In)", "energy_meV_per_magnetic_atom": 38}, {"order": "spins opposed in half of the In1–Ir2 pairs at 6.84 Å (0.2 μB on only half of the Ir and 0.2 μB on In)", "energy_meV_per_magnetic_atom": 39}]}, "ground_state": {"method": "r²SCAN", "program": "dft", "energy_above_hull_meV_per_atom": 62}, "notes_on_the_results": {"notes": ["By their coarse meshes of k-points, the list's energies can be several meV off.", "The polarisation is averaged over about 0.1 eV, and is negative since it favours the minority spin.", "This is the lowest state found from 15 collinear starts. The list's distances and energies, per Ir, are from rougher runs with fewer k-points, on the structure relaxed from parallel spins. With the two compared states relaxed and with the full k-points, the best other state lies 34 meV per Ir higher. Most of the moment lies outside the spheres of the atoms that count as magnetic, so these energies aren't couplings between those atoms' spins. The list leaves out further states, from +44 up.", "Spin–orbit coupling takes the ground state's density of states at the Fermi level from 0.39 to 0.51 per eV per atom."]}}